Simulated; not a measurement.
{"formula": "ZrTiCu", "space_group": "I4mm", "property": "optical response and colour of a metal", "method": {"name": "r²SCAN", "program": "dft", "known_error": "In our tests on 21 metals, its reflectance near 633 nm missed the measured one by 4 percentage points in the median, but by 19 to 28 in copper, TiN and AuAl₂, and in an earlier test by 38 in VN."}, "notes": ["The spectrum is that of independent particles, without local fields or spin–orbit coupling. The free electrons' damping isn't calculated, but taken as 0.1 eV. The transitions between bands are smeared by 0.1 eV, and their lifetimes, which would smooth peaks and dips, are left out.", "A reflectance is a flat surface's at normal incidence, and the colour is that of its mirror reflection in daylight. They and ε are means over polarisations. The film is free-standing and has that mean ε, and the sunlight is AM1.5G. The sphere is far smaller than the wavelength, and a value for a range is a mean over photon energy.", "r²SCAN puts the filled d bands of Cu too high, so any transitions from them begin too low, in a true metal by some tenths of an eV.", "The lowest plasmon is taken as the first energy at which ε₁ rises through zero with an ε₂ under 2, or under 5 if that zero is sharp. The strongest peak of energy loss can lie far higher. Over 8 eV ε₁ often grazes zero, so the plasmon can be many eV wide, and another zero could have counted. Its energy hasn't been tested against measurement."], "caution": "The crystal's structure or ground state is in some doubt; see the notes after the results.", "structure": {"cell": {"a": 3.075, "c": 10.921}, "sites": [["Zr", "2a", 0, 0, 0], ["Ti", "2a", 0, 0, 0.3135], ["Cu", "2a", 0, 0, 0.6794]], "relaxed_in": "r²SCAN", "starting_structure": "a calculated one from the Materials Project"}, "values": {"unscreened_plasma_energy_of_free_electrons_eV": 3.46, "least_unscreened_plasma_energy_over_polarisations_eV": 2.94, "polarisation_of_plasmon_and_onset": "across c", "lowest_plasmon_eV": 15.63, "interband_onset_eV": null, "reflectance_percent": {"450 nm": 64, "550 nm": 63, "633 nm": 59, "650 nm": 59}, "permittivity_at_633_nm": {"ε1": 2.3, "ε2": 29}, "interband_ε2": {"0.5 eV": 66, "0.75 eV": 48, "1 eV": 42, "1.25 eV": 36, "1.5 eV": 27, "2 eV": 29, "3 eV": 11, "5 eV": 8.9}, "colour_CIELAB": {"L*": 83, "a*": -4, "b*": -1, "C*": 4}, "sunlight_absorbed_by_an_opaque_piece_percent": 39, "daylight_through_a_10_nm_film_percent": 14, "width_of_hyperbolic_range_eV": 0.0, "absorption_of_a_small_sphere_in_water_um2_per_um3": {"400 to 700 nm": 14, "700 to 1350 nm": 4.2}, "mean_interband_ε2_from_800_to_2500_nm": 42}, "ground_state": {"method": "r²SCAN", "program": "dft", "energy_above_hull_meV_per_atom": 16, "magnetic_order": "none"}, "notes_on_the_results": {"notes": ["The free electrons' plasma energy is 3.46 eV (3.7 across c and 2.9 along c). The plasmon is given for light polarised across c, where the crystal conducts best. That polarisation's ε₁ first rises through zero at 0.78 eV, but with an ε₂ of 41 that is too damped to count as a plasmon. The lowest zero that is sharp, or has little loss, is the plasmon at 15.63 eV.", "Up to 8 eV, the mean ε₂ of the transitions between bands has local peaks of 13 at 4.0 eV and 6.3 at 6.7 eV. For light polarised across c, the ε₂ of the transitions between bands is already over 1 at 0.3 eV, the lowest energy that is looked at, so no onset is given. A clear window, in which it stays under 1 just above the plasmon, is looked for only where the plasmon lies under 5 eV.", "At 633 nm, by axis, ε is 6.4 + 33i across c and −5.9 + 22i along c. Depending on the polarisation, it reflects 59% across c and 61% along c, a contrast of 2 points.", "Between 0.5 and 5 eV, a small sphere of it in water absorbs with its most prominent peak at 3.48 eV, where its cross-section for each volume is 41 μm² per μm³ and ε is −2.2 + 8.5i for the polarisation that absorbs most. By 5 eV that cross-section has risen further, to 59. The sphere's plasmon needs ε₁ near −3.5 and a small ε₂.", "From 1.15 eV to 2.19 eV, ε₁ is negative for one polarisation and positive for another, and that is the widest of several such stretches. But to count as hyperbolic it has to be larger in size than ε₂ in both, and no such range is 0.05 eV wide. Within that stretch it comes nearest at 1.52 eV, where ε is 8.1 + 27i across c and −8.5 + 27i along c.", "The remaining notes are on the crystal's structure and ground state.", "Another structure of this formula, one from OQMD in space group P4/nmm, lies 7 meV per atom below the crystal."]}, "run_times": {"this_property": ["r²SCAN single point with independent-particle optics (3 atoms, 1,125 k-points, 49 bands, k·p interpolation between the k-points): 33 s on 4 vCPUs (Intel Xeon)."]}}